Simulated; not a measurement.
{"film": "Ru", "face": "Ru(10-11)", "precursor": "Ru(PhEt)(chd)", "co_reactants": ["N2H4"], "abbreviations": {"PhEt": "ethylbenzene, C8H10", "chd": "1,3-cyclohexadiene, C6H8", "C6H6": "benzene, C6H6"}, "about": "A calculated cycle of thermal atomic layer deposition (ALD), in growth on one face of the film itself, so it says nothing of nucleation on another material. Its values are calculated, and use a measurement only where they say so. The precursor and the process may never have been tried, and volatility wasn't calculated. * marks an adsorbed species, (g) a gas and (s) a solid. Formulas show which atoms are joined, and no multiple bonds.", "caveat": "In rev-vdW-DF2's tests of this slab with Cl, CO and an adatom, a finer k-mesh than the energies' moved an energy of adsorption by up to 0.02 eV (1.0%), a wider cell (where the site was the same) by 0.008 eV (0.4%), and more held layers by 0.09 eV (4.8%), where the percentages are of those energies' mean size.", "series": ["Thermal ALD on Ru(10-11) with N2H4, in which the metal's precursor changes", "Thermal ALD on Ru(10-11) from Ru(PhEt)(chd), in which the co-reactant changes", "Thermal ALD from Ru(PhEt)(chd) and N2H4, in which the film or its face changes"], "conditions": "Ru(PhEt)(chd) at 10 Pa for 2 s, then N2H4 at 100 Pa for 10 s, each followed by 5 s in vacuum.", "method": {"slab": "The slab was cut from the crystal at rev-vdW-DF2's lattice (a = 2.711, c = 4.276 Å), and is 6.5 Å thick, with its lowest 50% of atoms held. In rev-vdW-DF2 its surface energy is 10% above that of the lowest face that was tried, (0001).", "dft": "Plane-wave PAW DFT in our DFT code. Each adsorbed fragment and each step was calculated alone on a slab about 11 to 14 Å wide. Learned potentials proposed poses and paths, and rev-vdW-DF2 gave the structures and the adsorbates' harmonic vibrations. r²SCAN+rVV10, optB88-vdW and RPBE are single points on those. optB88-vdW is close kin to rev-vdW-DF2, so their agreement shows little. RPBE has no dispersion, and can leave a molecule unbound on those structures, which acts as a false barrier to its landing, so its kinetics means little for bulky precursors.", "network": "The steps were listed by rule: the loss of each ligand, the scissions of small fragments, chosen transfers of H and of ligands, and the ways to volatile products. A step outside that list may be faster. A metal complex or silane that any of our cycles doses is taken only in the pose in which it lands, even where a step makes it on the face. Some have a form that is lower by 0.2 to about 2 eV, so such a step can be far too slow. A larger ligand breaks down only by the one or two routes that a rough search with the learned potential PET-MAD found easiest, and takes H in one order. That choice matters: for one Ru precursor, adding other cycles' carbon fragments cut the growth 7 to 600 times, and the precursor's own deposition thousands of times.", "rates": "Harmonic transition-state theory, on the adsorbates' own modes less a saddle's lowest, with those under 50 cm⁻¹ raised to that, and ideal gases with their full entropy. There's no tunnelling, and equivalent paths count once. Diffusion and a molecule's landing in its adsorbed state are assumed to have no barrier. An atom joins or leaves a solid, with no barrier, as a bare adatom. On a flat face a lone one usually lies well above the solid, so the last ligand may leave more easily at a real step or island. A metal atom can also do so with one of the face's O, as at a kink, and in a further run with one halogen. Either can give etching, which may or may not be real. Where DFT's layers of a compound film's own elements, or of Al or Zn, gather into islands, atoms also pass straight between those and the solids, which can speed etching as well as growth, though a step's values are a lone adatom's. Other atoms first have to leave theirs.", "simulation": "Our own mean-field rate equations, with 15 sites a nm² and nothing fitted to measurements, ran from the clean face for up to 100 cycles. Residues can go on building up for thousands, so even a growth that isn't marked as still changing may later fall, or stop. By-products never return, one with a metal, Si or B but no C or H leaves no faster than its vapour pressure in that functional allows (where it isn't also a reactant, and the calculated solids and 100 Pa of O2 can make it up; RPBE's is often many powers of ten above the others', and can give false etching), and the face keeps its structure. In a cycle, residues stay on top and block the face, and a solid that their chemical potentials favour is only noted. The precursor was also run by itself, on the steps that all its cycles on this face share, and once more with its metal's carbides, nitrides, oxides and phosphides free to grow and one atomic layer of the film within reach. Any carbon of its own can also become graphite, with no barrier, in a third such run, and in no other. In those three its own O, and its N except on a nitride, are crowded as its other fragments are. No other solid has a surface of its own, so the model can miss the growth of an oxide that ends a real window. The cycles ended sooner only where they repeated exactly, or were very slow to integrate. Any others are marked as still changing if their deposit varied by over 5% plus 0.005 atoms a nm² in the last 30, unless they swing. A swing's mean can depend on the time steps. Bare foreign adatoms that are under 1e-20 a site name no solid, unless the face also holds islands of them, or bare carbon chains.", "crowding": "A fragment's binding weakens as in DFT's layers of it, or of one with the same two or more atoms other than H, and steeply beyond the densest, which a small cell can make too sharp for a large ligand. Any other, and NH3, is raised by the layer's spreading pressure times its van der Waals footprint, and if it's volatile by at most its binding. Any attraction in DFT's layers is left out, unless single atoms gather into islands. A gas with a calculated vapour pressure counts as volatile above 1e-4 Pa, a sharp switch that can itself start or stop the growth. Only this cycle's own layers lend their curves, so another cycle on this face may crowd the same fragment differently. A molecule that may lie on top of the layer takes almost no room, so one that evaporates slowly can pile up past a layer. A metal complex's saddle is raised as its reactants are, and any other by the mean of its two sides. There are no hydrogen bonds between unlike species, so NH3 and H2O are hindered too much. In 5678 of our rev-vdW-DF2 calculations of a fragment or a saddle in a layer of another, made after this rule was chosen, the mean rise was 0.52 eV, and 0.80 eV by this rule, whose mean error was 0.50 eV (77% of the rises' mean size). 40% of those layers were of O, CO, Cl or F, and 75% on pure metals. A full layer can jam, since a step's products need their whole size in it, which can give a false lack of growth. Growth can be very sensitive to those sizes: making one residue 7% smaller cut one cycle's a hundredfold, and giving fragments that differ only in H their own sizes, in place of one, moved some onsets by over 200 K, in several functionals alike. The model also assumes that H crowds only H, that bare metal atoms crowd only each other, that a co-reactant's own O, N, halogen, Si, B, Al or Zn species crowd only each other (but for O beside a halide or oxide precursor), and that all the rest crowd each other. In DFT's layers those groups do crowd each other. The assumption stands in for a real layer's defects and for reactions on top of it, so the groups' amounts can add up to more than a real face holds. One further run has a single group. Where a layer was calculated in two cells, and its lone fragment binds more strongly in the wider one than in the narrower, that gain is left out, as is any smaller repulsion."}, "checks_against_measurements": ["This model missed our pass mark against published processes (70% of each outcome right, and temperatures within 50 K, better than guessing their median and 75% in order). So did an earlier version, whose cases guided its changes. It ran at its own doses, on flat faces, and is fitted to no case, but wasn't built blind to any. Growth counted, self-limited or not, at any temperature that the paper tried, unless one foreign solid stayed favoured. The figures are rev-vdW-DF2's. Its new cases are too few for a pass. Of 6 processes that grew the metal, it grew it in 3, but all of those are just old cases with one more dose. In 6 that grew an oxide or a nitride, it grew no metal, but nothing else either. For 7 precursors, its temperatures of decomposition were a mean 219 K from the published ones (42% of the absolute temperature; +162 K with its sign), or 120 K (23%; +40 K) if their carbon can become graphite, against 85 K for guessing their median. Many of the published ones are only upper bounds, and one is disputed. On the old cases, which are no test of the changes, it grew the metal in 19 of the 24 that did (RPBE in 4, and rev-vdW-DF2 in 2 if every adsorbate crowds every other), and wrongly in 3 of the 11 that didn't. It was off by 78 K (16%; +58 K) in 18 lowest reported temperatures of growth, against 47 K for guessing, and by 267 K (50%; +255 K) in 8 of decomposition, or 126 K (24%; +37 K) with graphite, against 86 K. Temperatures outside 50 to 650 °C count as those ends, and without graphite 9 of the 15 precursors didn't decompose below 650 °C. Most of the processes that grew the metal burn the ligands of Ru, Rh or Ir, and none confirms the model's growth from a chloride, or of a silicide or an aluminide.", "The model also missed our pass mark on published processes for Co, Cu, Ni, Pt, W and four nitrides, with no silicide or aluminide among them. They were listed beforehand, but the model was then changed after runs on closely related cycles, and a few weren't calculated. In rev-vdW-DF2 it grew the metal in 13 of 15 that did (7 if every adsorbate crowds every other, and 4 in RPBE), though two of those were only a Cu precursor's own decomposition. The count stayed at 13 until more of nitrogen's steps were added, which made it 14, but that came after these results had been seen, so the gain is no test. It grew the metal in just 2 of 12 more that had been set aside as poorer tests. It grew a conducting nitride in 2 of 10 that did, and only from 450 °C. Of 28 that gave an oxide, another nitride or nothing, it wrongly grew the conductor in 11 (4 with that crowding), and nothing in 14. With O₂ or O₃ as the only co-reactant, all 12 processes of Co, Cu, Ni and W really gave oxides, but it gave the metal in 7. It was off by a mean 122 K (23% of the absolute temperature; +89 K with its sign) in 11 lowest reported temperatures of growth, most of all on the nitrides, against 79 K for guessing their median. In 11 temperatures of decomposition, many only bounds and none on Cu or Ni, it was off by 264 K (51%; +264 K), or 135 K (26%; +84 K) with graphite, against 66 K. Those figures count as 650 °C the 2 that didn't grow below that, and the 7 that didn't decompose (1 with graphite).", "Against the tabulated enthalpies of 26 whole reactions of 12 precursors (halides, carbonyls and RuO₄), for each molecule of precursor, the mean absolute error was 1.57 eV (47% of the mean size) in rev-vdW-DF2, 1.59 (47%) in r²SCAN+rVV10, 1.94 (57%) in optB88-vdW and 1.76 (52%) in RPBE. Every one was too far uphill in every method, so the methods' spread doesn't show this error. VASP repeated three of them in all but RPBE, and was a further 0.05 to 0.36 eV uphill (2% to 13% of the error). In rev-vdW-DF2, 93 differences between them of over 0.3 eV (5.1 on average) were 15% off, and 95% had the right sign. So rev-vdW-DF2 missed our pass mark (0.5 eV and 15%). For 3 that burn two precursors' ligands, the mean absolute error was 5.53 eV (8.9% of the mean size) in rev-vdW-DF2, 4.46 (7.1%) in r²SCAN+rVV10, 5.67 (9.1%) in optB88-vdW and 4.88 (7.8%) in RPBE. So rev-vdW-DF2 missed our pass mark (the same).", "Against 15 barriers of small molecules on Ru, Rh, Ir and NiAl, derived from measurements (three are those of functionals that match molecular beams, one of them RPBE), the mean absolute error was 0.41 eV (46% of the mean size) in rev-vdW-DF2, 0.50 (55%) in r²SCAN+rVV10, 0.35 (39%) in optB88-vdW and 0.16 (18%) in RPBE. On average rev-vdW-DF2 put the 7 from the gas 0.56 eV (77%) too low, the 5 splittings on the surface 0.29 eV (31%) too low and the 3 recombinations 0.28 eV (22%) too high. In rev-vdW-DF2, 29 differences between them of over 0.2 eV (0.87 on average) were 58% off, and 86% had the right sign. So rev-vdW-DF2 missed our pass mark (0.2 eV and 25%, with differences under 50% off and 85% right in sign). RPBE met it. Trends between faces are barely tested. No measured case had a halogen, a precursor or a large ligand, or was on Mo or a silicide.", "Against 9 binding energies of H, O and small molecules on Ru, Rh and Ir, derived from measurements, the mean absolute error was 0.33 eV (29% of the mean size) in rev-vdW-DF2, 0.49 (43%) in r²SCAN+rVV10, 0.33 (29%) in optB88-vdW and 0.29 (25%) in RPBE. In rev-vdW-DF2, all of them were too strong. RPBE's error is mostly that of NH₃ and two alkanes, which it binds too weakly or not at all. In rev-vdW-DF2, 7 differences between them of over 0.2 eV (0.61 on average) were 25% off, and 100% had the right sign. So rev-vdW-DF2 missed our pass mark (0.2 eV and 25%, with differences under 50% off and 85% right in sign). Trends between faces are barely tested. No measured case had a halogen, a precursor or a large ligand, or was on Mo or a compound."], "this_network": {"fragments": 89, "steps": {"with a saddle": 112, "with no saddle on their lowest proposed path": 1, "with an estimated top": 3}, "layers": 13}, "how_steps_are_given": "All are for the bare face, and count from reactants that lie apart, so crowding changes them. A rate is the constant times each reactant's coverage, and a landing's is for one site at its dose's pressure. The bonds and the prefactor are rev-vdW-DF2's, and the prefactor goes with the electronic barrier at 300 °C. The lists of fastest steps rank only scissions, chosen transfers and desorption, and not additions or most other reverse steps, which may be faster.", "cycle": {"simulation": "rev-vdW-DF2's at 400 °C", "outcome": "self-limited growth", "its last cycle's balance for each Ru atom, to two figures, without traces but with side reactions, which an endless supply of gas can make huge": "Ru(PhEt)(chd)(g) + 18000 N2H4(g) → Ru(s) + 0.18 cyclo[C(CHCH2)CHCHCHCHCH](g) + 0.61 C6H6(g) + 8.9 HCN(g) + 37000 H2(g) + 18000 N2(g)", "route": "One closed route along that cycle's net flows, for one unit of Ru. Others run beside it, so its net reaction needn't be the balance.", "net": {"reaction": "Ru(PhEt)(chd)(g) + 7 N2H4(g) → Ru(s) + 14 HCN(g) + 16 H2(g)", "electronic energy, and free energy at 200, 300 and 400 °C with each gas at 1 bar, in eV": {"rev-vdW-DF2": [16.83, -2.54, -5.65, -8.81], "r²SCAN+rVV10": [19.18, -0.18, -3.29, -6.45], "optB88-vdW": [15.37, -4.0, -7.11, -10.26], "RPBE": [13.85, -5.51, -8.62, -11.78]}, "agreement": "The functionals agree on the sign at 300 °C, where they differ by up to 5.33 eV, or 86% of its mean size.", "by_other_methods": {"about": "Enthalpy at 298 K, partly from measurement. The gases and the solid's free atoms are in each method, in Gaussians, with rev-vdW-DF2's vibrations. The atoms condense by their elements' measured enthalpies of sublimation (CRC Handbook, 2000), and a compound forms from its elements in rev-vdW-DF2. It has no spin–orbit coupling, whose lowering of a heavy atom would put deposition further downhill. No rate or simulation uses it. Against the tabulated enthalpies of 12 reductions of gaseous halides and oxides by H₂, the mean absolute error was 0.46 eV (20% of the mean size) in ωB97M-V, 0.55 (23%) in ωB97M(2) and 0.35 (15%) in CCSD(T). So ωB97M-V missed our pass mark (0.5 eV and 15%). On the 26 reactions by which the slabs' methods were checked, the mean absolute error was 0.72 eV (21% of the mean size) in ωB97M-V, 0.85 (25%) in ωB97M(2) and 0.32 (9.4%) in CCSD(T). On the 3 that burn ligands, the mean absolute error was 1.68 eV (2.7% of the mean size) in ωB97M-V, 1.68 (2.7%) in ωB97M(2) and 0.32 (2.1%) in CCSD(T) (on the 1 that gave a value). No scored case had Rh or Ir.", "enthalpy_at_25_°C_eV": {"CCSD(T)": 10.01, "ωB97M-V": 11.7, "ωB97M(2)": 11.21}}}, "doses": [{"dose": "Ru(PhEt)(chd)", "sum": "Ru(PhEt)(chd)(g) → Ru(s) + CCHC(C)CHCCHC* + 3/2 CCHCHC* + 6 H2(g)", "steps": [{"step": "Ru(PhEt)(chd)(g) → Ru(PhEt)(chd)*", "rev-vdW-DF2": [-2.16, 0.0, 3.7, 3.6, 3.6], "r²SCAN+rVV10": [-2.58, 0.0, 3.7, 3.6, 3.6], "optB88-vdW": [-2.11, 0.0, 3.7, 3.6, 3.6], "RPBE": [-0.05, 0.0, -1.2, -1.2, -1.2]}, {"step": "Ru(PhEt)(chd)* → Ru(cyclo[CH2CHCHCHCHCH])(PhEt)* + H*", "note": "Its top is the highest of several saddles.", "rev-vdW-DF2": [-3.46, 0.0, 13.0, 13.1, 13.1], "r²SCAN+rVV10": [-3.8, 0.0, 13.0, 13.1, 13.1], "optB88-vdW": [-3.26, 0.0, 13.0, 13.1, 13.1], "RPBE": [-2.16, 10.9, 11.3, 11.5], "bonds_at_the_saddle": "C–H 1.53 Å", "log10_prefactor": 13.1}, {"step": "Ru(cyclo[CH2CHCHCHCHCH])(PhEt)* → Ru(PhEt)* + cyclo[CH2CHCHCHCHCH]*", "rev-vdW-DF2": [-0.15, 0.26, 10.6, 11.0, 11.3], "r²SCAN+rVV10": [-0.13, 0.25, 10.6, 11.0, 11.3], "optB88-vdW": [-0.28, 0.29, 10.2, 10.7, 11.1], "RPBE": [-0.69, 0.37, 9.4, 10.0, 10.5], "bonds_at_the_saddle": "Ru–C 2.39 Å", "log10_prefactor": 13.3}, {"step": "Ru(PhEt)* → Ru(cyclo[C(CHCH3)CHCHCHCHCH])* + H*", "rev-vdW-DF2": [-0.84, 0.55, 8.3, 9.1, 9.7], "r²SCAN+rVV10": [-1.0, 0.56, 8.3, 9.0, 9.6], "optB88-vdW": [-0.62, 0.64, 7.4, 8.3, 9.0], "RPBE": [-0.03, 0.82, 5.5, 6.8, 7.7], "bonds_at_the_saddle": "C–H 1.55 Å", "log10_prefactor": 13.9}, {"step": "Ru(cyclo[C(CHCH3)CHCHCHCHCH])* → Ru* + cyclo[C(CHCH3)CHCHCHCHCH]*", "rev-vdW-DF2": [-0.2, 0.9, 2.9, 4.3], "r²SCAN+rVV10": [-0.17, 1.2, -0.1, 2.1, 3.7], "optB88-vdW": [-0.23, 1.08, 1.1, 3.1, 4.5], "RPBE": [-0.14, 1.24, -0.6, 1.7, 3.3], "bonds_at_the_saddle": "Ru–C 3.32 Å", "log10_prefactor": 12.6}, {"step": "cyclo[C(CHCH3)CHCHCHCHCH]* → cyclo[C(CHCH2)CHCHCHCHCH]* + H*", "rev-vdW-DF2": [-0.55, 0.36, 10.5, 10.9, 11.2], "r²SCAN+rVV10": [-0.67, 0.34, 10.7, 11.0, 11.3], "optB88-vdW": [0.51, 8.9, 9.6, 10.1], "RPBE": [-0.34, 0.54, 8.6, 9.4, 9.9], "bonds_at_the_saddle": "C–H 1.44 Å", "log10_prefactor": 14.1}, {"step": "cyclo[C(CHCH2)CHCHCHCHCH]* → cyclo[C(CHCH)CHCHCHCHCH]* + H*", "rev-vdW-DF2": [-0.22, 9.8, 10.4, 10.8], "r²SCAN+rVV10": [-0.27, 0.43, 9.7, 10.3, 10.7], "optB88-vdW": [-0.16, 0.46, 9.3, 10.0, 10.5], "RPBE": [-0.16, 0.47, 9.3, 10.0, 10.4], "bonds_at_the_saddle": "C–H 1.63 Å", "log10_prefactor": 14.1}, {"step": "cyclo[C(CHCH)CHCHCHCHCH]* → cyclo[C(CHC)CHCHCHCHCH]* + H*", "rev-vdW-DF2": [-0.43, 0.38, 10.2, 10.7, 11.1], "r²SCAN+rVV10": [-0.52, 0.37, 10.3, 10.8, 11.2], "optB88-vdW": [-0.27, 0.48, 9.1, 9.8, 10.3], "RPBE": [-0.34, 0.47, 9.2, 9.9, 10.4], "bonds_at_the_saddle": "C–H 1.57 Å", "log10_prefactor": 14.0}, {"step": "cyclo[C(CHC)CHCHCHCHCH]* → cyclo[C(CHC)CHCCHCHCH]* + H*", "rev-vdW-DF2": [0.23, 0.83, 6.1, 7.4, 8.2], "r²SCAN+rVV10": [0.18, 0.85, 5.9, 7.2, 8.1], "optB88-vdW": [0.36, 0.96, 4.8, 6.3, 7.3], "RPBE": [0.39, 1.01, 4.3, 5.8, 6.9], "bonds_at_the_saddle": "C–H 1.64 Å", "log10_prefactor": 14.7}, {"step": "cyclo[C(CHC)CHCCHCHCH]* → cyclo[C(CHC)CCCHCHCH]* + H*", "rev-vdW-DF2": [-0.19, 0.62, 7.6, 8.6, 9.3], "r²SCAN+rVV10": [-0.26, 0.63, 7.5, 8.5, 9.3], "optB88-vdW": [-0.15, 0.65, 7.3, 8.4, 9.1], "RPBE": [-0.17, 0.65, 7.3, 8.4, 9.1], "bonds_at_the_saddle": "C–H 1.53 Å", "log10_prefactor": 14.1}, {"step": "cyclo[C(CHC)CCCHCHCH]* → CCHCHCHC(C)CHC*", "rev-vdW-DF2": [-0.38, 1.23, 0.9, 3.1, 4.7], "r²SCAN+rVV10": [-0.47, 1.34, -0.3, 2.2, 3.9], "optB88-vdW": [-0.25, 1.09, 2.3, 4.3, 5.7], "RPBE": [-0.36, 0.73, 6.2, 7.5, 8.5], "bonds_at_the_saddle": "C–C 2.37 Å", "log10_prefactor": 13.9}, {"step": "CCHCHCHC(C)CHC* → CCHC(C)CHCCHC* + H*", "rev-vdW-DF2": [-0.43, 0.83, 5.9, 7.2, 8.1], "r²SCAN+rVV10": [-0.49, 0.88, 5.4, 6.8, 7.8], "optB88-vdW": [-0.35, 0.95, 4.6, 6.1, 7.2], "RPBE": [-0.38, 0.92, 4.9, 6.4, 7.5], "bonds_at_the_saddle": "C–H 1.53 Å", "log10_prefactor": 14.5}, {"step": "cyclo[CH2CHCHCHCHCH]* → C6H6* + H*", "rev-vdW-DF2": [-0.8, 0.26, 10.2, 10.6, 10.9], "r²SCAN+rVV10": [-0.92, 0.22, 10.6, 10.9, 11.1], "optB88-vdW": [-0.66, 0.37, 9.1, 9.7, 10.1], "RPBE": [-0.6, 8.5, 9.2, 9.6], "bonds_at_the_saddle": "C–H 1.16 Å", "log10_prefactor": 12.9}, {"step": "C6H6* → cyclo[CCHCHCHCHCH]* + H*", "rev-vdW-DF2": [-0.06, 0.57, 8.3, 9.2, 9.8], "r²SCAN+rVV10": [-0.11, 0.6, 8.0, 8.9, 9.6], "optB88-vdW": [-0.01, 0.61, 7.9, 8.8, 9.5], "RPBE": [-0.03, 0.61, 8.0, 8.9, 9.5], "bonds_at_the_saddle": "C–H 1.63 Å", "log10_prefactor": 14.2}, {"step": "cyclo[CCHCHCHCHCH]* → cyclo[CCCHCHCHCH]* + H*", "rev-vdW-DF2": [-0.23, 0.48, 9.3, 10.0, 10.5], "r²SCAN+rVV10": [-0.28, 0.5, 9.0, 9.8, 10.3], "optB88-vdW": [-0.19, 0.51, 9.0, 9.8, 10.3], "RPBE": [-0.21, 0.5, 9.1, 9.8, 10.4], "bonds_at_the_saddle": "C–H 1.63 Å", "log10_prefactor": 14.2}, {"step": "cyclo[CCCHCHCHCH]* → CCHCHCHCHC*", "rev-vdW-DF2": [-0.62, 1.28, 0.5, 2.8, 4.4], "r²SCAN+rVV10": [-0.77, 1.32, 0.1, 2.5, 4.1], "optB88-vdW": [-0.43, 1.34, -0.1, 2.3, 4.0], "RPBE": [-0.54, 1.31, 0.2, 2.6, 4.2], "bonds_at_the_saddle": "C–C 1.86 Å", "log10_prefactor": 14.1}, {"step": "CCHCHCHCHC* → CCHCHCCHC* + H*", "rev-vdW-DF2": [-0.48, 0.25, 11.5, 11.8, 12.0], "r²SCAN+rVV10": [-0.53, 0.26, 11.4, 11.7, 12.0], "optB88-vdW": [-0.44, 0.28, 11.1, 11.5, 11.8], "RPBE": [-0.46, 0.27, 11.3, 11.7, 11.9], "bonds_at_the_saddle": "C–H 1.56 Å", "log10_prefactor": 14.0}, {"step": "CCHCHCCHC* → CHCCHCHC* + C*", "rev-vdW-DF2": [-0.06, 1.31, -0.1, 2.3, 4.0], "r²SCAN+rVV10": [-0.14, 1.35, -0.5, 2.0, 3.7], "optB88-vdW": [0.0, 1.32, -0.2, 2.2, 3.9], "RPBE": [-0.02, 1.3, 0.0, 2.4, 4.1], "bonds_at_the_saddle": "C–C 1.96 Å", "log10_prefactor": 13.9}, {"step": "CHCCHCHC* → CCHCHC* + CH*", "rev-vdW-DF2": [-1.01, 0.57, 7.2, 8.2, 9.0], "r²SCAN+rVV10": [-1.15, 0.56, 7.3, 8.3, 9.0], "optB88-vdW": [-0.9, 0.65, 6.3, 7.5, 8.3], "RPBE": [-0.92, 0.62, 6.7, 7.8, 8.5], "bonds_at_the_saddle": "C–C 1.89 Å", "log10_prefactor": 13.2}, {"step": "CH* + C* → CHC*", "rev-vdW-DF2": [1.05, 1.58, -3.8, -0.8, 1.3], "r²SCAN+rVV10": [1.2, 1.72, -5.2, -2.0, 0.2], "optB88-vdW": [0.97, 1.55, -3.5, -0.6, 1.4], "RPBE": [0.96, 1.52, -3.1, -0.3, 1.7], "bonds_at_the_saddle": "C–C 1.92 Å", "log10_prefactor": 13.1}, {"step": "2 CHC* → CCHCHC*", "times": "1/2", "rev-vdW-DF2": [-0.2, 1.27, -0.8, 1.6, 3.3], "r²SCAN+rVV10": [-0.11, 1.41, -2.3, 0.4, 2.2], "optB88-vdW": [-0.28, 1.22, -0.3, 2.0, 3.6], "RPBE": [-0.21, 1.32, -1.3, 1.1, 2.9], "bonds_at_the_saddle": "C–C 2.02 Å", "log10_prefactor": 12.8}, {"step": "2 H* → H2*, with no saddle by assumption", "times": "6", "note": "Many starts of H2* fell apart as they relaxed on the learned potential PET-MAD, so the simulation lets it split and rejoin with no saddle, beside any path that has one. DFT didn't test that.", "reaction_energy_eV": {"rev-vdW-DF2": 0.81, "r²SCAN+rVV10": 0.92, "optB88-vdW": 0.74, "RPBE": 0.74}}, {"step": "H2* → H2(g)", "times": "6", "rev-vdW-DF2": [0.53, 0.53, 9.0, 9.9, 10.5], "r²SCAN+rVV10": [0.68, 0.68, 7.4, 8.6, 9.4], "optB88-vdW": [0.47, 0.47, 9.6, 10.4, 10.9], "RPBE": [0.32, 0.32, 11.3, 11.8, 12.1], "log10_prefactor": 14.6}, {"step": "Ru* → Ru(s)", "reaction_energy_eV": {"rev-vdW-DF2": -0.82, "r²SCAN+rVV10": -0.86, "optB88-vdW": -0.75, "RPBE": -0.7}}]}, {"dose": "N2H4", "sum": "CCHC(C)CHCCHC* + 3/2 CCHCHC* + 7 N2H4(g) → 14 HCN(g) + 10 H2(g)", "steps": [{"step": "CCHC(C)CHCCHC* → CCHC(C)CHC* + CHC*", "rev-vdW-DF2": [-0.15, 0.94, 4.0, 5.7, 6.9], "r²SCAN+rVV10": [-0.25, 0.93, 4.1, 5.7, 6.9], "optB88-vdW": [-0.07, 1.0, 3.3, 5.1, 6.4], "RPBE": [-0.14, 1.03, 3.0, 4.9, 6.2], "bonds_at_the_saddle": "C–C 1.93 Å", "log10_prefactor": 13.9}, {"step": "CCHC(C)CHC* → CCHCCHC* + C*", "rev-vdW-DF2": [-0.12, 1.67, -3.4, -0.4, 1.7], "r²SCAN+rVV10": [-0.23, 1.77, -4.5, -1.3, 1.0], "optB88-vdW": [-0.04, 1.67, -3.4, -0.4, 1.7], "RPBE": [-0.1, 1.66, -3.3, -0.3, 1.8], "bonds_at_the_saddle": "C–C 2.19 Å", "log10_prefactor": 14.3}, {"step": "CCHCCHC* → CHCCHC* + C*", "rev-vdW-DF2": [-0.76, 0.48, 8.2, 9.0, 9.7], "r²SCAN+rVV10": [-0.91, 8.9, 9.6, 10.1], "optB88-vdW": [-0.72, 0.55, 7.4, 8.4, 9.1], "RPBE": [-0.72, 0.55, 7.4, 8.4, 9.2], "bonds_at_the_saddle": "C–C 1.89 Å", "log10_prefactor": 13.3}, {"step": "CCHCHC* → 2 CHC*", "times": "3/2", "rev-vdW-DF2": [0.2, 1.47, -1.1, 1.5, 3.4], "r²SCAN+rVV10": [0.11, 1.52, -1.6, 1.1, 3.0], "optB88-vdW": [0.28, 1.5, -1.4, 1.2, 3.1], "RPBE": [0.21, 1.53, -1.7, 1.0, 2.9], "bonds_at_the_saddle": "C–C 2.02 Å", "log10_prefactor": 14.5}, {"step": "CHCCHC* → 2 CHC*", "rev-vdW-DF2": [-0.27, 0.92, 4.5, 6.1, 7.3], "r²SCAN+rVV10": [-0.38, 0.92, 4.5, 6.1, 7.3], "optB88-vdW": [-0.16, 0.94, 4.3, 6.0, 7.1], "RPBE": [-0.22, 1.0, 3.7, 5.4, 6.7], "bonds_at_the_saddle": "C–C 2.36 Å", "log10_prefactor": 14.2}, {"step": "N2H4(g) → N2H4*", "times": "7", "rev-vdW-DF2": [-1.83, 0.0, 5.2, 5.1, 5.1], "r²SCAN+rVV10": [-2.01, 0.0, 5.2, 5.1, 5.1], "optB88-vdW": [-1.8, 0.0, 5.2, 5.1, 5.1], "RPBE": [-0.96, 0.0, 5.2, 5.1, 5.1]}, {"step": "N2H4* → 2 NH2*", "times": "7", "rev-vdW-DF2": [-2.09, 0.37, 10.0, 10.5, 10.9], "r²SCAN+rVV10": [-2.21, 0.44, 9.2, 9.9, 10.4], "optB88-vdW": [-2.13, 0.34, 10.2, 10.8, 11.1], "RPBE": [-2.0, 0.43, 9.3, 10.0, 10.5], "bonds_at_the_saddle": "N–N 1.82 Å", "log10_prefactor": 13.8}, {"step": "CHC* → CH* + C*", "times": "6", "rev-vdW-DF2": [-1.05, 0.52, 7.7, 8.6, 9.2], "r²SCAN+rVV10": [-1.2, 0.52, 7.7, 8.6, 9.2], "optB88-vdW": [-0.97, 0.58, 7.0, 8.1, 8.8], "RPBE": [-0.96, 0.55, 7.3, 8.3, 9.0], "bonds_at_the_saddle": "C–C 1.92 Å", "log10_prefactor": 13.2}, {"step": "NH2* → NH* + H*", "times": "14", "rev-vdW-DF2": [-0.64, 0.71, 7.3, 8.4, 9.1], "r²SCAN+rVV10": [-0.74, 0.71, 7.3, 8.3, 9.1], "optB88-vdW": [-0.54, 0.81, 6.3, 7.5, 8.4], "RPBE": [-0.46, 0.83, 6.0, 7.3, 8.2], "bonds_at_the_saddle": "N–H 1.40 Å", "log10_prefactor": 14.6}, {"step": "CH* → C* + H*", "times": "6", "rev-vdW-DF2": [-0.12, 0.9, 5.1, 6.6, 7.6], "r²SCAN+rVV10": [-0.23, 0.88, 5.3, 6.8, 7.8], "optB88-vdW": [-0.03, 1.01, 4.0, 5.7, 6.8], "RPBE": [-0.03, 0.97, 4.4, 6.0, 7.1], "bonds_at_the_saddle": "C–H 1.47 Å", "log10_prefactor": 14.5}, {"step": "NH* → H* + N*", "times": "14", "rev-vdW-DF2": [-0.03, 1.23, 1.7, 3.8, 5.2], "r²SCAN+rVV10": [-0.09, 1.28, 1.2, 3.3, 4.8], "optB88-vdW": [0.03, 1.25, 1.4, 3.5, 5.0], "RPBE": [-0.01, 1.16, 2.4, 4.4, 5.7], "bonds_at_the_saddle": "N–H 1.52 Å", "log10_prefactor": 14.5}, {"step": "C* + N* → CN*", "times": "14", "rev-vdW-DF2": [0.94, 2.12, -9.3, -5.4, -2.7], "r²SCAN+rVV10": [1.04, 2.25, -10.7, -6.6, -3.6], "optB88-vdW": [0.81, 2.11, -9.2, -5.3, -2.6], "RPBE": [0.79, 2.06, -8.7, -4.9, -2.2], "bonds_at_the_saddle": "C–N 1.76 Å", "log10_prefactor": 13.2}, {"step": "CN* + H* → HCN*", "times": "14", "rev-vdW-DF2": [0.34, 0.84, 4.1, 5.6, 6.8], "r²SCAN+rVV10": [0.49, 0.92, 3.2, 5.0, 6.2], "optB88-vdW": [0.28, 0.84, 4.1, 5.7, 6.8], "RPBE": [0.34, 0.85, 4.0, 5.6, 6.7], "bonds_at_the_saddle": "C–H 1.44 Å", "log10_prefactor": 13.0}, {"step": "HCN* → HCN(g)", "times": "14", "rev-vdW-DF2": [2.44, 2.44, -8.7, -4.2, -1.1], "r²SCAN+rVV10": [2.66, 2.66, -11.1, -6.2, -2.8], "optB88-vdW": [2.3, 2.3, -7.2, -3.0, 0.0], "RPBE": [1.6, 1.6, 0.3, 3.2, 5.2], "log10_prefactor": 17.2}, {"step": "2 H* → H2*, with no saddle by assumption", "times": "10", "values": "as above"}, {"step": "H2* → H2(g)", "times": "10", "values": "as above"}]}]}, "competing_reactions": {"fastest_steps_of_each_reactant_and_ligand": {"Ru(PhEt)(chd)*": [{"step": "Ru(PhEt)(chd)* → Ru(cyclo[CH2CHCHCHCHCH])(PhEt)* + H*", "values": "as above"}, {"step": "Ru(PhEt)(chd)* → Ru(cyclo[C(CHCH3)CHCHCHCHCH])(chd)* + H*", "rev-vdW-DF2": [-3.48, 0.44, 10.0, 10.6, 11.0], "r²SCAN+rVV10": [-3.83, 0.34, 11.1, 11.5, 11.7], "optB88-vdW": [-3.29, 0.6, 8.4, 9.2, 9.8], "RPBE": [-2.03, 0.86, 5.6, 6.9, 7.9], "bonds_at_the_saddle": "C–H 1.45 Å", "log10_prefactor": 14.5}, {"step": "Ru(PhEt)(chd)* → Ru(chd)* + PhEt*", "note": "Its top isn't a converged saddle, but is held where a learned potential's was.", "rev-vdW-DF2": [-3.18, 0.84, 5.0, 6.4, 7.4], "r²SCAN+rVV10": [-3.48, 0.85, 4.9, 6.3, 7.3], "optB88-vdW": [-3.05, 0.8, 5.4, 6.8, 7.7], "RPBE": [-2.04, 1.13, 1.9, 3.8, 5.2], "log10_prefactor": 13.8}, {"step": "Ru(PhEt)(chd)* → Ru(PhEt)(chd)(g)", "rev-vdW-DF2": [2.16, 2.16, -4.6, -0.6, 2.1], "r²SCAN+rVV10": [2.58, 2.58, -9.0, -4.3, -1.0], "optB88-vdW": [2.11, 2.11, -4.0, -0.2, 2.5], "RPBE": [0.05, 0.05, 13.0, 13.1, 13.1], "log10_prefactor": 18.4}], "N2H4*": [{"step": "N2H4* → 2 NH2*", "values": "as above"}, {"step": "N2H4* → NH2NH* + H*", "rev-vdW-DF2": [-0.89, 0.73, 7.2, 8.2, 8.9], "r²SCAN+rVV10": [-1.0, 0.77, 6.7, 7.8, 8.6], "optB88-vdW": [-0.81, 0.78, 6.6, 7.8, 8.5], "RPBE": [-0.71, 0.85, 5.9, 7.2, 8.1], "bonds_at_the_saddle": "N–H 1.46 Å", "log10_prefactor": 14.6}, {"step": "N2H4* → N2H4(g)", "rev-vdW-DF2": [1.83, 1.83, -1.5, 1.7, 3.9], "r²SCAN+rVV10": [2.01, 2.01, -3.4, 0.1, 2.6], "optB88-vdW": [1.8, 1.8, -1.2, 2.0, 4.2], "RPBE": [0.96, 0.96, 7.7, 9.3, 10.4], "log10_prefactor": 17.8}], "PhEt*": [{"step": "PhEt* → cyclo[C(CHCH3)CHCHCHCHCH]* + H*", "rev-vdW-DF2": [-0.63, 0.11, 12.7, 12.8, 12.8], "r²SCAN+rVV10": [-0.69, 0.09, 12.9, 13.0, 13.0], "optB88-vdW": [-0.63, 0.17, 12.0, 12.2, 12.4], "RPBE": [-0.51, 0.22, 11.6, 11.8, 12.0], "bonds_at_the_saddle": "C–H 1.44 Å", "log10_prefactor": 13.7}, {"step": "PhEt* → PhEt(g)", "rev-vdW-DF2": [2.81, 2.81, -11.5, -6.2, -2.5], "r²SCAN+rVV10": [3.26, 3.26, -16.3, -10.2, -5.9], "optB88-vdW": [2.56, 2.56, -8.8, -4.0, -0.6], "RPBE": [0.59, 0.59, 12.1, 13.1, 13.1], "log10_prefactor": 18.5}], "chd*": [{"step": "chd* → cyclo[CH2CHCHCHCHCH]* + H*", "rev-vdW-DF2": [-0.67, 0.0, 13.0, 13.1, 13.1], "r²SCAN+rVV10": [-0.71, 0.03, 13.0, 13.1, 13.1], "optB88-vdW": [-0.68, 0.0, 13.0, 13.1, 13.1], "RPBE": [-0.65, 0.0, 13.0, 13.1, 13.1], "bonds_at_the_saddle": "C–H 1.39 Å", "log10_prefactor": 13.1}, {"step": "chd* → chd(g)", "rev-vdW-DF2": [2.73, 2.73, -10.9, -5.7, -2.2], "r²SCAN+rVV10": [3.18, 3.18, -15.7, -9.7, -5.5], "optB88-vdW": [2.5, 2.5, -8.4, -3.7, -0.4], "RPBE": [0.89, 0.89, 8.7, 10.4, 11.6], "log10_prefactor": 18.3}]}, "the_precursor_alone": {"gases_given_off_less_taken_up_per_nm2": {"H2(g)": 9.4, "Ru(PhEt)(chd)(g)": -1.8, "C6H6(g)": 0.75, "cyclo[C(CHCH2)CHCHCHCHCH](g)": 0.19}, "left_on_each_nm2": {"CCHCHC*": 1.4, "CCHC(C)CHCCHC*": 1.2}, "one_of_its_routes": "Ru(PhEt)(chd)(g) → Ru(s) + C6H6(g) + CCHC(C)CHCCHC* + 9/2 H2(g)", "steps": [{"step": "Ru(PhEt)(chd)(g) → Ru(PhEt)(chd)*", "values": "as above"}, {"step": "Ru(PhEt)(chd)* → Ru(cyclo[CH2CHCHCHCHCH])(PhEt)* + H*", "values": "as above"}, {"step": "Ru(cyclo[CH2CHCHCHCHCH])(PhEt)* → Ru(PhEt)* + cyclo[CH2CHCHCHCHCH]*", "values": "as above"}, {"step": "Ru(PhEt)* → Ru(cyclo[C(CHCH3)CHCHCHCHCH])* + H*", "values": "as above"}, {"step": "Ru(cyclo[C(CHCH3)CHCHCHCHCH])* → Ru* + cyclo[C(CHCH3)CHCHCHCHCH]*", "values": "as above"}, {"step": "cyclo[C(CHCH3)CHCHCHCHCH]* → cyclo[C(CHCH2)CHCHCHCHCH]* + H*", "values": "as above"}, {"step": "cyclo[C(CHCH2)CHCHCHCHCH]* → cyclo[C(CHCH)CHCHCHCHCH]* + H*", "values": "as above"}, {"step": "cyclo[C(CHCH)CHCHCHCHCH]* → cyclo[C(CHC)CHCHCHCHCH]* + H*", "values": "as above"}, {"step": "cyclo[C(CHC)CHCHCHCHCH]* → cyclo[C(CHC)CHCCHCHCH]* + H*", "values": "as above"}, {"step": "cyclo[C(CHC)CHCCHCHCH]* → cyclo[C(CHC)CCCHCHCH]* + H*", "values": "as above"}, {"step": "cyclo[C(CHC)CCCHCHCH]* → CCHCHCHC(C)CHC*", "values": "as above"}, {"step": "CCHCHCHC(C)CHC* → CCHC(C)CHCCHC* + H*", "values": "as above"}, {"step": "cyclo[CH2CHCHCHCHCH]* → C6H6* + H*", "values": "as above"}, {"step": "C6H6* → C6H6(g)", "rev-vdW-DF2": [2.67, 2.67, -11.5, -6.5, -3.0], "r²SCAN+rVV10": [3.08, 3.08, -15.8, -10.0, -6.0], "optB88-vdW": [2.39, 2.39, -8.5, -4.0, -0.9], "RPBE": [0.83, 0.83, 8.2, 9.7, 10.8], "log10_prefactor": 17.0}, {"step": "2 H* → H2*, with no saddle by assumption", "times": "9/2", "values": "as above"}, {"step": "H2* → H2(g)", "times": "9/2", "values": "as above"}, {"step": "Ru* → Ru(s)", "values": "as above"}]}, "by_thermodynamics": {"about": "Each reactant's most favourable overall reaction by itself or with the film, whatever its rate, among the calculated solids and this network's gases, by rev-vdW-DF2's free energy at 300 °C.", "Ru(PhEt)(chd)": {"reaction": "Ru(PhEt)(chd)(g) → Ru(s) + 19/2 C(s) + 9/2 CH4(g)", "electronic energy, and free energy at 200, 300 and 400 °C with each gas at 1 bar, in eV": {"rev-vdW-DF2": [-5.49, -7.85, -8.28, -8.7], "r²SCAN+rVV10": [-5.65, -8.01, -8.45, -8.86], "optB88-vdW": [-5.65, -8.01, -8.45, -8.86], "RPBE": [-4.7, -7.06, -7.49, -7.91]}, "agreement": "The functionals agree on the sign at 300 °C, where they differ by up to 0.96 eV, or 12% of its mean size."}, "N2H4": {"reaction": "N2H4(g) → 2 H2(g) + N2(g)", "electronic energy, and free energy at 200, 300 and 400 °C with each gas at 1 bar, in eV": {"rev-vdW-DF2": [-0.21, -1.88, -2.13, -2.38], "r²SCAN+rVV10": [-0.06, -1.73, -1.98, -2.23], "optB88-vdW": [-0.34, -2.0, -2.25, -2.51], "RPBE": [-0.4, -2.07, -2.32, -2.57]}, "agreement": "The functionals agree on the sign at 300 °C, where they differ by up to 0.34 eV, or 16% of its mean size."}}, "decomposition_in_the_gas": {"method": "Single points in Gaussian bases in our DFT code, on PBE0-D3(BJ) structures, for the single steps that a search with the learned potential OrbMol-v2 found likeliest. Saddles have transition-state theory's rates, and bonds that break without one a ceiling, from rejoining at every collision. The rates are for 10 Pa of the vapour in 100 Pa of N2, and are forward ones alone, so less is lost where the products rejoin. Surfaces, chains and routes of several steps aren't counted, and can be far faster. Against 5 measured rates of silanes' and aluminium alkyls' eliminations at high pressure, the rates were off by a mean factor of 18.1 in ωB97M-V, 19.8 in PBE0-D3(BJ) and 86.0 in r²SCAN-D4. As free-energy barriers, in ωB97M-V, 8 differences between them of over 0.2 eV (0.68 on average) were 29% off, and 100% had the right sign. So ωB97M-V missed our pass mark (tenfold, with differences under 50% off and 85% right in sign). No transition metal's rate was checked, nor the slowing at low pressure. These rates aren't in the simulation.", "Ru(PhEt)(chd)": {"fastest_at_400_°C": "Ru(PhEt)(chd) → Ru(chd) + PhEt", "doubts": ["A cyclic diene can pass its hydrogens to the metal and on to another ligand, or lose them as H2, in several steps, which the total lacks.", "Some of these results are doubtful; see the notes after them."], "log10 of a ceiling on the calculated channels' forward rate per second at 200, 300 and 400 °C": {"ωB97M-V": [-13.6, -7.7, -3.6], "PBE0-D3(BJ)": [-13.3, -7.5, -3.4], "r²SCAN-D4": [-14.1, -8.2, -4.0], "ωB97M(2)": [-19.7, -12.7, -7.9], "CCSD(T)": [-17.2, -10.7, -6.1]}, "notes_on_the_results": {"doubts": ["ωB97M-V's energy of Ru(PhEt)(chd) → Ru(chd) + PhEt is 33 kJ/mol below CCSD(T)'s 346 (both electronic), so the main value is unsure.", "The energy of Ru(PhEt)(chd) → Ru(chd) + PhEt by ωB97M(2) lies 50 kJ/mol outside the other functionals' 311 to 319 (all electronic). Either side may be wrong."]}}, "N2H4": {"fastest_at_400_°C": "N2H4 → 2 NH2", "doubts": ["The total lacks N2H4 → NHNH + H2, which has no rate but may be faster."], "log10 of a ceiling on the calculated channels' forward rate per second at 200, 300 and 400 °C": {"ωB97M-V": [-16.7, -11.6, -8.0], "PBE0-D3(BJ)": [-16.1, -11.1, -7.6], "r²SCAN-D4": [-13.5, -9.0, -5.9], "ωB97M(2)": [-16.8, -11.7, -8.1], "CCSD(T)": [-15.6, -10.7, -7.3]}}}}, "simulated_growth": {"about": "Simulated every 25 °C. Growth is the metal's atoms a nm² in the last cycle, and counts from 0.15. It's unlimited, as in chemical vapour deposition, if it's over 30 or if a dose of the precursor by itself still deposits over a quarter as much after 200 to 1,900 s of it, on the shared steps, which lack any traps or routes that this cycle's add. That deposit may then still be changing, by tenfold or more. What one reactant deposits otherwise is named at about that share, and etching is a net loss of the metal. Such rates assume an endless supply of gas. Self-limited growth needn't be saturated, since the cycle may clear the residues that stop a reactant by itself. A window is where growth is self-limited, the metal's share of the deposit is within 9 at.% of the film's, the precursor doesn't go on depositing with its residues, and no foreign solid is named. One is named only if it's favoured at the end of every dose (in unlimited growth, of the precursor's), among the elements and the incomplete set of compounds, nearly all binary, that were calculated. The face also has to hold over one atom a nm² of each of its foreign elements, even if only in whole ligands, so a solid may be favoured within a window too. Of several, the one that gains most for each of its atoms is named, though another may be more stable. Wherever growth passed those tests as self-limited, up to five cycles were also run with the precursor's dose 100 times as long, and likewise with that of any co-reactant with Al or Zn. The precursor's part of a deposit is its metal, and that co-reactant's is all the rest. Unless that part was then under 4.5 atoms a nm², or under 7.5 times the usual growth, whole runs followed with the dose 10 and 100 times as long, and one that swings gives its mean. A rise from one length to the next is steep if each usual dose's length adds over 0.15 atoms a nm², and over a quarter of the usual growth. Growth doesn't count as self-limited where that part passes 45 atoms a nm² (80 for the precursor on a metal, with a co-reactant of Si or B, or with one of Al or Zn where the precursor alone deposits under 0.15) with or after a steep rise, even if it then levels off. Where the hundredfold dose gave under 45, but over 13.5 and over 22.5 times the usual growth, a dose 1,000 times as long was run too, which counts only if its own rise is steep. All those runs start from the clean face, which a longer dose can poison sooner, so a rise can be missed. All four functionals put every checked deposition from a halide, a carbonyl or RuO4 too far uphill, by about half of its enthalpy's mean size, so a lack of growth, or etching, may be false even where they agree.", "doubt": "The precursor's carbon has no sink in the model's main runs, so any that stays shuts the face, and limits the growth by assumption. A lack of deposition by the precursor alone, or a window's upper end, is therefore no sign that it's stable. In the other limit, if its carbon can also become graphite with no barrier, which may be too easy, the precursor alone first goes on depositing at 350 °C in rev-vdW-DF2. Only bare C atoms and chains become graphite, so any other fragments can jam the face, and delay that by over 100 K. Whether rev-vdW-DF2 has a window rests on which adsorbates are assumed to crowd each other.", "rev-vdW-DF2": {"outcomes": {"50 to 325 °C": "no growth of Ru, with solid C favoured", "350 to 375 °C": "self-limited growth, with solid C favoured", "400 to 650 °C": "self-limited growth"}, "°C": [100, 150, 200, 250, 300, 350], "Ru in a cycle": [0, 0, 0, 0, 0], "Ru from the precursor alone, with no sink for its carbon": [0, 0, 0, 0, 0, 0.019], "Ru from the precursor alone, if its residues can form solids, and its carbon graphite, with no barrier": [0, 0, 0.0091], "C left in broken ligands by its first dose": [17]}, "r²SCAN+rVV10": {"outcomes": {"50 °C": "no growth of Ru", "75 to 375 °C": "no growth of Ru, with solid C favoured", "400 °C": "self-limited growth, with solid C favoured", "425 to 650 °C": "self-limited growth"}, "°C": [100, 150, 200, 250, 300, 350], "Ru in a cycle": [0.0089, 0, 0, 0, 0, 0, 0.16], "Ru from the precursor alone, with no sink for its carbon": [0.0054, 0, 0, 0, 0, 0, 0], "Ru from the precursor alone, if its residues can form solids, and its carbon graphite, with no barrier": [0.0054, 0, 0, 0, 0.013, 0.024], "at_375_°C_where_the_cycles_give_no_growth": {"left_on_each_nm2": {"N*": 7.4, "CCHC(C)CHC*": 0.86, "CCHCHC*": 0.71}, "most_limiting_step": "cyclo[C(CHCH2)CHCHCHCHCH]* → cyclo[C(CHCH2)CHCHCHCHCH](g), in the dose and purge of Ru(PhEt)(chd). Its barrier on the bare face is 4.58 eV. Made ten times faster both ways, it raises the growth a few cycles later from 0.049 to 0.19, the most of 36 tried that pile up no residue. Over the last 20 of 200 more cycles the mean growth is 0.18 with that haste, and 0.044 without."}}, "optB88-vdW": {"outcomes": {"50 to 325 °C": "no growth of Ru, with solid C favoured", "350 to 400 °C": "self-limited growth, with solid C favoured", "425 to 650 °C": "self-limited growth"}, "°C": [100, 150, 200, 250, 300, 350], "Ru in a cycle": [0, 0, 0, 0, 0], "Ru from the precursor alone, with no sink for its carbon": [0.012, 0, 0, 0, 0, 0, 0.022], "Ru from the precursor alone, if its residues can form solids, and its carbon graphite, with no barrier": [0.012, 0, 0], "still_changing_in_the_last_cycle": "325 °C", "C left in broken ligands by its first dose": [18], "at_325_°C_where_the_cycles_give_no_growth": {"most_limiting_step": "cyclo[C(CHCH2)CHCHCHCHCH]* → cyclo[C(CHCH2)CHCHCHCHCH](g), in the dose and purge of Ru(PhEt)(chd). Its barrier on the bare face is 3.76 eV. Made ten times faster both ways, it raises the growth a few cycles later from 0.14 to 0.64, the most of 26 tried that pile up no residue. Over the last 20 of 200 more cycles the mean growth is 0.55 with that haste, and 0.11 without."}}, "RPBE": {"outcomes": {"50 to 650 °C": "no growth of Ru"}, "°C": [100, 150, 200, 250, 300, 350], "Ru in a cycle": [0, 0, 0, 0.0066, 0.0095, 0.014, 0.018], "Ru from the precursor alone, with no sink for its carbon": [0, 0.0083, 0, 0.0066, 0.0095, 0.014, 0.018], "Ru from the precursor alone, if its residues can form solids, and its carbon graphite, with no barrier": [0, 0.0083, 0, 0.0066, 0.0095, 0.014, 0.018], "at_400_°C_where_the_cycles_give_no_growth": {"most_limiting_step": "Ru(PhEt)(chd)* → Ru(cyclo[CH2CHCHCHCHCH])(PhEt)* + H*, in the dose and purge of Ru(PhEt)(chd). Its barrier on the bare face is 0.42 eV. Made ten times faster both ways, it raises the growth a few cycles later from 0.018 to 0.15, the most of 37 tried that pile up no residue. Over the last 20 of 200 more cycles the mean growth is 0.15 with that haste, and 0.018 without."}}, "rev-vdW-DF2, if every adsorbate crowds every other": {"50 to 350 °C": "no growth of Ru, with solid C favoured", "375 to 450 °C": "self-limited growth, with solid C favoured", "475 to 625 °C": "self-limited growth", "650 °C": "growth; the deposit rises steeply with a longer dose of Ru(PhEt)(chd), to several layers"}}, "one_simulated_cycle": {"about": "Only the largest amounts are given.", "doses": [{"dose": "Ru(PhEt)(chd)", "gases_given_off_less_taken_up": {"H2(g)": 6.7, "C6H6(g)": 1.0, "cyclo[C(CHCH2)CHCHCHCHCH](g)": 0.29, "HCN(g)": 0.012}, "left_after_its_purge": {"N*": 4.3, "CCHC(C)CHC*": 0.56, "C*": 0.051}}, {"dose": "N2H4", "gases_given_off_less_taken_up": {"H2(g)": 60000, "N2H4(g)": -30000, "N2(g)": 30000, "HCN(g)": 15, "NH3(g)": 0.0086}, "left_after_its_purge": {"N*": 4.6, "C*": 4.4}}]}, "simulated_window_up_to_400_°C": {"r²SCAN+rVV10": "none", "RPBE": "none", "rev-vdW-DF2, if every adsorbate crowds every other": "none", "caveat": "Within rev-vdW-DF2's window, a long dose of the precursor by itself favours solid C. It might go on decomposing on that solid, which the model can't show, so a real window may end far lower.", "solids_within_a_cycle": "The model keeps such atoms on top, for another dose to remove, so a real film may be less pure, or that solid.", "self-limited growth, without the window's other conditions": {"r²SCAN+rVV10": "400 °C", "RPBE": "none"}}}